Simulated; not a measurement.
{"film": "amorphous In–Zn oxide (In:Zn = 2:1)", "defect": "one H in an oxygen vacancy", "method": "Plane-wave PAW DFT in VASP 6.6.1, with the potentials In_d, Ga_d_GW, Zn, O and H, at 450 eV, in a periodic amorphous cell of about 72 metal atoms, made self-consistent at the one k-point (¼, ¼, ¼). Each run begins with a rough one in PBEsol, which in a charged cell gives a BRMIX warning, as it starts from neutral atoms. Every run is a single point at a structure that r²SCAN relaxed in our DFT code, in a cell that a learned potential had quenched. A defect's structure is a minimum from a search about one site. It needn't be the lowest there, nor its charge the stable one. The cell has one defect for about 100 O, and a uniform background cancels any charge. Its O are matched to the perfect film's by the least movement, which also names any vacant site, and a distance from the defect is from the nearest of that site and its H. r²SCAN and LAK are meta-GGAs, and HSE06 is a screened hybrid. A quadrupole coupling, as NMR sees it, is C_Q = eQV_zz/h, where V_zz is the largest principal value in size of the electric field gradient at the nucleus, with the atoms at rest and no spin. η is that tensor's asymmetry, from 0 to 1, and near 1 the sign of C_Q means little. Q is 2.85783 for ²H, −25.58 for ¹⁷O, 772 for ¹¹⁵In, 107 for ⁷¹Ga and 122 for ⁶⁷Zn, in mb (Pyykkö, Mol. Phys. 116, 1328, 2018), the last good to 8%. The cores are frozen, so their polarisation is left out. The atoms described are any H, any hydroxyl's O, the nearest metal to any H on metal and, where electrons are trapped, the nearby metal or pair of metals whose spheres gain most s electrons in r²SCAN. Beside an H, those must also match the metals that hold the electrons in our DFT code. If that leaves no O or no metal, the most changed one is added, which is that within 4 Å whose 1s level the defect moves most, up or down. In, Ga and Zn count as bonded to O within 2.65, 2.35 and 2.5 Å, and to H within 2.45, 2.2 and 2.25, and H to O within 1.3.", "film's_making": "The film is modelled by 8 cubic, periodic and stoichiometric cells of 168 atoms, with no surface and no hydrogen of their own. A learned potential cooled each from a melt, at 30 K/ps from 1,900 to 700 K, at no pressure. Most compositions were cooled more slowly, but those like this one then tend to crystallise. r²SCAN relaxed the cells to zero pressure, though a cube keeps a shear stress of about 1 GPa, and aged them: it put a vacancy (neutral, and +2) or a proton at each O, or a hydride beside each metal atom, relaxed, undid that and relaxed again, and kept any form that was over 0.04 eV lower with no O–O or metal–metal bond. A wider search can still find lower ones. A sputtered or ALD film isn't made so, and its structure may differ.", "known_errors": "Against PySCF's r²SCAN with all electrons in 11 small molecules, the gradients at In, Ga and Zn were on average 10 to 12% too small with the usual potentials, and 2 to 4% with semicore ones, which free the next s and p shells. With either they were about 4% too small at O, and 3% too large at H. In four cells of amorphous InGaZnO₄, semicore potentials raised In's by 10%, Ga's by 9% and Zn's by 4%. No value here is corrected for that. In five defects' cells with the usual potentials, a cutoff of 600 eV or four k-points moved an element's in r²SCAN by under 1% on average. No larger cell was tried, and no second code has repeated a film.", "lab_check": "Against seven measured couplings of Zn, Ga and O in crystalline oxides and hydroxides, r²SCAN's median miss was 20%, which misses our bar of 15%, LAK's 20% and HSE06's 18%. r²SCAN's were 20 to 26% too small at three Ga, 43% at the one Zn, and up to 17% too large at three O. With semicore potentials, which we tried afterwards, its median miss was 18%. We found none at In or H, or in a film.", "series": "Quadrupole couplings: single H atoms in oxygen vacancies in amorphous In–Zn oxide (In:Zn = 2:1)", "cell": {"name": "cell 6, site 77", "atoms_with_no_defect": "In48 Zn24 O96", "side_Å": 13.01, "film's_density_g/cm³": 6.48}, "charge": "−1", "hydrogen_is": "H on metal", "metals_about_the_vacant_site_in_the_perfect_film": "InZn2", "atoms_within_4_Å_of_the_defect_or_described_below,_by_their_numbers_in_this_cell,_xyz_in_Å": "the vacant site: 0.24 -0.14 -3.69; H 167: 0.00 0.00 0.00; In 41: -1.26 1.03 -0.62; Zn 48: 0.96 0.25 -5.23; In 28: 0.35 -1.93 -3.62; Zn 64: -0.62 1.45 -3.87; Zn 71: -0.02 -2.33 -0.20; O 159: 1.96 -1.53 -5.10; O 140: -0.85 -1.76 -1.83; O 112: 2.31 1.15 -0.75; O 120: 2.79 0.74 -3.36; O 118: -2.03 1.09 -2.62; O 84: -0.51 -0.10 2.77; Zn 51: 1.33 2.51 0.18; O 113: -1.84 -2.24 -4.19; O 143: -0.21 -0.80 6.41; Zn 49: 2.54 -0.48 -1.73; O 125: 1.99 -2.23 -2.24; O 130: -0.28 3.00 -0.83; O 147: -3.11 -0.14 -0.52; O 101: -1.49 -2.60 1.29; O 76: -2.27 2.15 0.98; O 142: 1.09 2.34 2.06; O 95: 2.60 -0.65 2.02; In 36: -2.83 -0.98 -2.62; O 123: -1.73 1.94 -5.47; O 99: 1.67 -2.98 0.44; O 86: 2.04 1.65 -6.03; O 155: -0.02 3.37 -3.70; In 45: -1.06 2.01 2.77; Zn 67: 1.46 -2.41 2.23; Zn 69: 3.53 0.39 0.63; In 42: 3.81 -0.61 -4.51; Zn 60: 1.58 3.14 -4.83; In 40: 1.45 0.51 3.39; Zn 52: -1.17 -1.81 3.18; In 19: -3.32 -1.92 0.52; In 37: -1.43 0.83 5.84", "about_this_form": ["A wider search in r²SCAN has since found a lower form at this site and charge.", "In r²SCAN this form's highest filled level lies over the conduction edge or within 0.3 eV of it, so in a larger cell the band may take its electrons.", "Its H is bonded as at charge +1, and metals nearby trap the two further electrons. Except in Ga-rich films with no In, such forms nearly always lie over their site's form at +1 in HSE06, even with the Fermi level at the conduction edge."], "nuclei": [{"nucleus": "²H of atom 167", "is": "an H on metal", "neighbours_(and_how_many_O_each_metal_has)": "In at 1.74 Å (4 O); nearest O at 2.68 and 2.69 Å", "C_Q_MHz": {"r²SCAN": 0.06, "LAK": 0.062, "HSE06": 0.061}, "η": {"r²SCAN": 0.14, "LAK": 0.14, "HSE06": 0.14}}, {"nucleus": "¹⁷O of atom 120", "is": "the most changed O within 4 Å", "neighbours_(and_how_many_O_each_metal_has)": "In at 2.05 Å (5 O), Zn at 2.05 Å (4 O), In at 2.08 Å (5 O)", "from_the_defect_Å": 2.72, "in_the_perfect_film": "In at 2.02 Å (5 O), In at 2.03 Å (5 O), Zn at 2.34 Å (5 O)", "moved_from_there_Å": 0.24, "in_the_perfect_film_in_r²SCAN": {"C_Q_MHz": -5.18, "η": 0.51}, "C_Q_MHz": {"r²SCAN": -4.66, "LAK": -4.42, "HSE06": -5.0}, "η": {"r²SCAN": 0.4, "LAK": 0.43, "HSE06": 0.37}}, {"nucleus": "¹¹⁵In of atom 41", "is": "the nearest metal to an H on metal", "neighbours": "O at 2.15, 2.19, 2.20 and 2.20 Å; H at 1.74 Å; nearest metal Zn at 3.08 Å", "from_the_defect_Å": 1.74, "in_the_perfect_film": "O at 2.04, 2.14, 2.16, 2.16 and 2.17 Å; nearest metal Zn at 3.18 Å", "moved_from_there_Å": 0.12, "in_the_perfect_film_in_r²SCAN": {"C_Q_MHz": -193, "η": 0.81}, "C_Q_MHz": {"r²SCAN": -299, "LAK": -296, "HSE06": -311}, "η": {"r²SCAN": 0.37, "LAK": 0.37, "HSE06": 0.37}}, {"nucleus": "⁶⁷Zn of atom 64", "is": "a metal with a share of the trapped electrons", "neighbours": "O at 1.92, 2.00 and 2.02 Å; nearest metal Zn at 2.41 Å", "from_the_defect_Å": 1.82, "in_the_perfect_film": "O at 1.92, 1.94, 1.96 and 1.98 Å; nearest metal Zn at 2.77 Å", "moved_from_there_Å": 0.16, "s_electrons_gained_in_r²SCAN": 0.07, "in_the_perfect_film_in_r²SCAN": {"C_Q_MHz": -12.8, "η": 0.76}, "C_Q_MHz": {"r²SCAN": -10.8, "LAK": -10.5, "HSE06": -10.3}, "η": {"r²SCAN": 0.55, "LAK": 0.79, "HSE06": 0.82}}, {"nucleus": "⁶⁷Zn of atom 48", "is": "a metal with a share of the trapped electrons", "neighbours": "O at 1.94, 2.05 and 2.08 Å; nearest metal Zn at 2.41 Å", "from_the_defect_Å": 1.74, "in_the_perfect_film": "O at 1.89, 1.95, 2.06 and 2.10 Å; nearest metal Zn at 2.77 Å", "moved_from_there_Å": 0.25, "s_electrons_gained_in_r²SCAN": 0.06, "in_the_perfect_film_in_r²SCAN": {"C_Q_MHz": -26.1, "η": 0.77}, "C_Q_MHz": {"r²SCAN": -12.6, "LAK": 12.9, "HSE06": 13.4}, "η": {"r²SCAN": 0.86, "LAK": 0.93, "HSE06": 0.95}}], "other_atoms_within_4_Å": {"columns": "the atom (and its neighbours), its distance from the defect in Å, C_Q in MHz in the perfect film in r²SCAN, the same here in r²SCAN, LAK and HSE06, and η here in r²SCAN", "rows": ["In 28 (5 O, was 6 O) 1.80 -130 181 176 191 0.75", "Zn 71 (4 O) 2.34 -25.7 -28.4 -29.0 -29.8 0.69", "O 159 (In3Zn) 2.63 -2.14 -2.53 -2.41 -2.63 0.81", "O 140 (In3Zn, was InZn2) 2.68 -4.58 1.98 -1.83 1.93 0.93", "O 112 (InZn3) 2.69 1.22 2.48 2.32 2.54 0.60", "O 118 (In3Zn) 2.80 2.25 -2.30 -2.18 -2.50 0.13", "O 84 (In2Zn) 2.82 4.50 5.27 4.98 5.46 0.36", "Zn 51 (4 O) 2.84 -17.1 22.6 23.1 23.0 0.49", "O 113 (In4) 3.00 2.34 -2.05 -1.89 -2.32 0.84", "O 143 (In3Zn) 3.02 2.45 2.41 2.23 2.70 0.79", "Zn 49 (4 O, was 5 O) 3.04 -19.9 -27.5 -27.9 -29.3 0.33", "O 125 (In2Zn2) 3.09 4.07 4.49 4.29 4.62 0.10", "O 130 (In2Zn2) 3.12 -2.40 -1.74 -1.63 -1.85 0.83", "O 147 (In4) 3.16 2.10 2.30 2.03 2.53 0.21", "O 101 (InZn3) 3.26 -3.06 -2.74 -2.62 -2.95 0.32", "O 76 (In4) 3.28 -2.08 -2.32 -2.19 -2.47 0.54", "O 142 (In3Zn) 3.31 2.90 3.17 2.98 3.34 0.70", "O 95 (In2Zn2) 3.35 -2.16 2.33 2.21 2.43 0.95", "In 36 (6 O, was 5 O) 3.36 221 -170 -168 -180 0.71", "O 123 (In2Zn) 3.37 3.05 2.19 1.98 2.46 0.72", "O 99 (InZn2, was In2Zn2) 3.45 5.73 5.37 4.98 5.62 0.85", "O 86 (Zn4) 3.45 3.24 3.13 2.93 3.18 0.23", "O 155 (InZn3) 3.52 -2.25 -2.83 -2.68 -2.84 0.56", "In 45 (6 O) 3.58 -174 -151 -150 -159 0.40", "Zn 67 (4 O) 3.60 -22.0 -28.8 -29.2 -30.6 0.13", "Zn 69 (4 O) 3.61 -12.7 13.8 14.1 13.9 0.60", "In 42 (5 O) 3.69 187 -169 -169 -178 0.83", "Zn 60 (4 O) 3.72 20.9 20.1 20.5 20.2 0.34", "In 40 (6 O) 3.72 187 188 185 200 0.43", "Zn 52 (4 O) 3.84 -29.7 -29.3 -29.6 -30.9 0.62", "In 19 (5 O) 3.87 165 159 158 167 0.52", "In 37 (5 O) 3.98 -108 -111 -110 -114 0.71"]}, "run_times": ["r²SCAN ground state, with core levels and field gradients, in VASP, 2 runs (168 atoms): 589 to 771 s each on 16 vCPUs (AMD EPYC, Intel Xeon).", "LAK ground state, with core levels and field gradients, in VASP (168 atoms): 727 s on 16 vCPUs (AMD EPYC).", "HSE06 ground state, with core levels and field gradients, in VASP (168 atoms): 3,073 s on 16 vCPUs (AMD EPYC)."]}